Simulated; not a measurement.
{"formula": "AuTeCl", "space_group": "P2_1/c", "property": "electric field gradients and quadrupole couplings", "method": {"name": "r²SCAN+rVV10", "program": "dft", "known_error": "These runs use's own PAW data, which differ from the ground state's."}, "notes": ["The gradients are for atoms at rest. Vzz is the tensor's principal value of largest size. A coupling is the size of eQVzz/h, for the isotope's tabulated quadrupole moment Q (Stone, IAEA, INDC(NDS)-0833, 2021).", "Spin–orbit coupling is left out, which can move the gradients at and beside Au and Te. In our tests it moved some heavy elements' by next to nothing, and Bi's in Bi₂Se₃ by over half."], "caution": "The crystal's structure or ground state is in some doubt; see the notes after the results.", "values": {"sites": {"Au": {"Vzz_1e21_V_per_m2": 18.9, "asymmetry": 0.15, "Vzz_axis": "at 87° to its shortest bond (to Cl)", "isotope": "197Au", "quadrupole_coupling_size_MHz": 250, "highest_NQR_line_MHz": 126}, "Te": {"Vzz_1e21_V_per_m2": -31.4, "asymmetry": 0.4}, "Cl": {"Vzz_1e21_V_per_m2": 18.4, "asymmetry": 0.1, "isotope": "35Cl", "quadrupole_coupling_size_MHz": 36.3, "highest_NQR_line_MHz": 18.2}}}, "structure": {"cell": {"a": 6.237, "b": 7.45, "c": 7.151, "beta": 104.02}, "sites": [["Au", "4e", 0.0264, 0.1344, 0.2606], ["Te", "4e", 0.2173, 0.6306, 0.9889], ["Cl", "4e", 0.3115, 0.1007, 0.0922]], "relaxed_in": "r²SCAN+rVV10", "starting_structure": "a calculated one from the Alexandria database"}, "ground_state": {"method": "r²SCAN+rVV10", "program": "dft", "energy_above_hull_meV_per_atom": 0, "magnetic_order": "none"}, "notes_on_the_results": {"notes": ["Among the atoms of Au, Vzz lies along 2 different directions.", "By Löwdin's projections in the DFT code, Au's d orbitals hold 9.52 electrons, and dxy + dx²−y² − (dxz + dyz)/2 − dz² is −0.34, with z along the axis of Vzz. These counts move charge from anions to cations, so they compare only between sites with like neighbours, and to about 0.03 electron. A positive imbalance makes Vzz more positive, but uneven p orbitals, which aren't counted, often outweigh it.", "The gradient at Au is less sure than the known error says. Those of linear gold(I) were 11 to 38% too small, and those of square-planar gold(III) up to 1.9 mm/s off, most of all where the measured one is near zero.", "The remaining notes are on the crystal's structure and ground state.", "In our tests on compounds of Rh, Ir, Pd, Pt or Au with oxygen or a halogen, so narrow a gap in r²SCAN+rVV10 was typically 45 to 65% narrower than HSE06's, which may itself be too wide."]}, "run_times": {"this_property": ["r²SCAN+rVV10 single point with electric field gradients (12 atoms, 120 k-points): 33 s on 4 vCPUs (Intel Xeon).", "r²SCAN+rVV10 single point (12 atoms, 120 k-points): 15 s on 16 vCPUs (Intel Xeon).", "Together these used 6.2 vCPU-minutes."]}}